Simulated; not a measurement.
{"formula": "Mg2PdF8", "space_group": "C2/m", "property": "surface energy and band edges", "of": {"face": "(0 2 1)", "termination": "F, with MgF2 at 0.99 Å beneath it as cut"}, "method": {"name": "r²SCAN on a slab, with HSE06 for the band edges that are marked so", "program": "dft", "known_error": "In our tests on ten faces, ionisation energies were on average 0.4 eV off in HSE06 and 0.8 in r²SCAN, and up to 1.1 and 1.7 too low (MgO), and seven faces' affinities 0.3 and 0.4 eV off on average, and up to 0.9 and 1.2; the surface energy is untested."}, "notes": ["The band edges are the crystal's own, and leave out the face's states in the gap.", "The cut isn't flat, but goes round some atoms.", "The cut breaks 12.3 Mg–F (2.01 to 2.06 Å) bonds per nm², for the two new faces together.", "The slab is bare and stoichiometric. A learned potential (PET-OMat) chose its cut and starting positions, from which r²SCAN relaxed it, with its middle held. A reconstruction may have been missed.", "The remaining notes are on the crystal's structure and ground state.", "In our tests on compounds of Rh, Ir, Pd, Pt or Au with oxygen or a halogen, the gap in r²SCAN was typically 30 to 50% narrower than HSE06's, which may itself be too wide."], "caution": "Some of these results are doubtful; see the notes after them.", "values": {"surface_energy_J_per_m2": 0.45, "ionisation_energy_eV": 9.95, "electron_affinity_eV": 7.56, "ionisation_energy_hse06_eV": 11.28, "electron_affinity_hse06_eV": 7.14, "gap_at_face_eV": 1.75, "filled_surface_states_above_valence_top_eV": 0.64, "tensile_surface_stress_averaged_over_directions_N_per_m": 1.0, "outer_atoms_move_out_from_slab_middle_A": {"F": 0.24}}, "structure": {"cell": {"a": 9.241, "b": 6.746, "c": 4.086, "beta": 91.62}, "sites": [["Mg", "4i", 0.3802, 0, 0.2372], ["Pd", "2a", 0, 0, 0], ["F", "4i", 0.1707, 0, 0.2739], ["F", "4i", 0.4044, 0, 0.7397], ["F", "8j", 0.1004, 0.2038, 0.7707]], "relaxed_in": "r²SCAN", "starting_structure": "a calculated one from the Alexandria database", "slab": {"atoms": 66, "thickness_A": 15.6, "surface_cell": {"a": 6.95, "b": 7.11, "gamma": 82.2}}}, "ground_state": {"method": "r²SCAN", "program": "dft", "energy_above_hull_meV_per_atom": 70, "magnetic_order": "none"}, "notes_on_the_results": {"notes": ["Relaxing forms new Mg–F bonds of 2.09 Å in place of severed ones.", "It moves F atoms by up to 1.0 Å, so the values are of a face that has rearranged, and may no longer end as it was cut."]}, "run_times": {"this_property": ["The learned potential PET-OMat, first guess at the structure, which DFT may not use (11 atoms): 9 s on 4 vCPUs (AMD EPYC).", "The learned potential PET-OMat, screening and relaxations of candidate slabs, 3 runs (at most 128 atoms): from 75 s (1 face) to 7.5 min (12 faces) on 16 vCPUs, summing to 10 min.", "r²SCAN relaxation in a fixed cell, 6 runs (9 k-points, cell with vacuum): from 8 s (33 atoms, 5 steps) to 36 s (44 atoms, 5 steps) on 16 vCPUs, summing to 2.3 min.", "r²SCAN single point, 6 runs: from 12 s (11 atoms, 90 k-points) to 51 s (44 atoms, 4 k-points, cell with vacuum) on 4 vCPUs (Intel Xeon), summing to 2.7 min.", "r²SCAN single point, 6 runs (cell with vacuum): from 7 s (44 atoms, 6 k-points) to 20 s (66 atoms, 9 k-points) on 16 vCPUs (AMD EPYC), summing to 82 s.", "r²SCAN single point with band energies, 3 runs (cell with vacuum): from 27 s (55 atoms, 16 k-points, bands at 24 k-points) to 51 s (66 atoms, 12 k-points, bands at 29 k-points) on 16 vCPUs (AMD EPYC), summing to 1.9 min.", "r²SCAN single point with band energies, 2 runs (11 atoms, bands at 1 k-point): 10 s (54 k-points) and 12 s (80 k-points) on 4 vCPUs (Intel Xeon).", "HSE06 single point with band energies (11 atoms, 80 k-points, bands at 4 k-points): 16 s on 16 vCPUs (AMD EPYC).", "HSE06 single point, 3 runs (cell with vacuum): from 27 s (33 atoms, 9 k-points) to 48 s (44 atoms, 6 k-points) on 16 vCPUs (AMD EPYC), summing to 1.8 min.", "Together these used 4.9 vCPU-hours.", "These runs were for 3 cuts of its faces together."]}}